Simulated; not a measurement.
{"formula": "CaY4Mg5", "space_group": "P4/mmm", "property": "Bader charges", "method": {"name": "r²SCAN, with Bader's analysis of the density", "program": "our DFT code", "known_error": "In our tests on over 100 crystals, our DFT code's and VASP's mean charges of an element differed by 0.01 e in the median, and by about 0.3 e at most, in perchlorates, where our DFT code's match a calculation with all the electrons."}, "notes": ["Sites are numbered by element in the order of the structure's list, and are given only where an element's atoms differ by 0.05 e or more.", "A Bader charge is not an oxidation state: in a salt it's usually smaller, and in an alloy it also counts how the atoms share the space.", "Our own script averages the atoms' charges, and gives any maximum of the density on a bond between two like atoms of a non-metal or metalloid to those atoms.", "Electrons between the atoms, as in an electride, count as an atom's unless the density has a maximum there."], "caution": "The crystal's structure or ground state is in some doubt; see the notes after the results.", "values": {"mean_charges_e": {"Ca": 1.21, "Y": 0.98, "Mg": -1.03}, "charges_of_unlike_sites_e": {"Mg1": -1.0, "Mg2": -1.14, "Mg3": -0.93}, "mean_basin_volumes_Å3": {"Ca": 17.9, "Y": 24.2, "Mg": 33.9}}, "structure": {"cell": {"a": 3.831, "c": 19.356}, "sites": [["Ca", "1a", 0, 0, 0], ["Y", "2g", 0, 0, 0.2065], ["Y", "2g", 0, 0, 0.4018], ["Mg", "1d", 0.5, 0.5, 0.5], ["Mg", "2h", 0.5, 0.5, 0.1084], ["Mg", "2h", 0.5, 0.5, 0.3038]], "relaxed_in": "r²SCAN", "starting_structure": "a calculated one from the Alexandria database"}, "ground_state": {"method": "r²SCAN", "program": "our DFT code", "energy_above_hull_meV_per_atom": 2, "magnetic_order": "ferrimagnetic", "kind_of_order_is_decided_in_this_method": false}, "notes_on_the_results": {"notes": ["The remaining notes are on the crystal's structure and ground state.", "The magnetic order is undecided, since a rougher run with opposed spins, which are slight within the atomic spheres, ended near or below parallel spins and wasn't followed up. DFT often gives a metal weak moments that the real one lacks, so this one's may not be real."]}, "run_times": {"this_property": ["Our DFT code, r²SCAN single point with Bader charges (10 atoms, 324 k-points, spin-polarised): 30 s on 16 vCPUs (AMD EPYC)."]}}